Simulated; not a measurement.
{"formula": "Ag3Au12Sb", "space_group": "P4/mmm", "property": "relaxed structure and formation energy", "method": {"name": "r²SCAN", "program": "dft", "known_error": "On alloys and other crystals with few anions or none in our tests, it missed measured formation enthalpies by 0.05 eV per atom and volumes by 1.5% on average. Its competing phases and elements may have used any of our builds. Put on one zero, their energies agreed within 0.13 meV per atom in nine of ten, but about one magnetic run in fifty ended in another state."}, "notes": ["A learned potential took the relaxation's first steps, and DFT finished it. No distortion of lower symmetry was looked for, except any that an order of spins or orbitals brings, so the crystal may be unstable against one.", "The values with spin–orbit coupling rest on a further run, with no atom moved. All the others leave it out.", "The hull is built from a list of measured and predicted phases of these elements, in the same method. Most of those were relaxed by a learned potential and then loosely by DFT, which in a few left the potential's cell as it was.", "In our tests the cohesive energies of 22 transition metals missed by 0.4 eV per atom on average, and a compound carries its elements' errors in proportion.", "The states at the Fermi level are averaged over about 0.1 eV.", "A label such as Ag1 counts that element's sites, in the structure's order.", "The formation energy is relative to fcc Ag, fcc Au and rhombohedral Sb.", "Our list of phases has no other structure of this formula, so none was compared."], "values": {"formation_energy_eV_per_atom": -0.01, "energy_above_hull_meV_per_atom": 40, "cohesive_energy_eV_per_atom": 3.27, "band_gap_eV": 0.0, "states_at_fermi_level_per_eV_per_atom": 0.26, "unenhanced_sommerfeld_coefficient_mJ_per_K2_per_mol_of_atoms": 0.62, "density_g_per_cm3": 16.24, "volume_Å3_per_atom": 17.95, "magnetic_order": "none", "formation_energy_with_spin_orbit_eV_per_atom": -0.005, "band_gap_with_spin_orbit_eV": 0.0, "states_at_fermi_level_with_spin_orbit_per_eV_per_atom": 0.27, "dimensions_of_bonding": 3, "is_polar": false, "nearest_neighbours_Å": {"Ag–Au": 2.9, "Au–Au": 2.9, "Au–Sb": 2.93}, "neighbours": {"Ag1 and Ag2": "12 Au at 2.90 to 2.93 Å [cuboctahedron]", "Au1 and Au3": "8 Au at 2.90 to 2.91 Å and 4 Ag at 2.93 Å [cuboctahedron]", "Au2": "4 Sb at 2.93 Å and 8 Au at 3.06 Å [cuboctahedron]", "Au4": "4 Ag (2 at 2.90 and 2 at 2.91 Å) and 8 Au (4 at 2.90 and 4 at 2.93 Å) [cuboctahedron]", "Au5": "2 Ag at 2.91 Å, 8 Au (2 at 2.91, 4 at 2.93 and 2 at 3.06 Å) and 2 Sb at 3.06 Å [cuboctahedron]", "Sb": "12 Au (4 at 2.93 and 8 at 3.06 Å) [cuboctahedron]"}, "lowest_mixture_of_other_formulas": [{"formula": "AgAu3", "space_group": "Pm-3m", "share_of_atoms": 0.625, "formation_energy_eV_per_atom": -0.06, "structure_is_from": "the Materials Project"}, {"formula": "AgAu8", "space_group": "I4/mmm", "share_of_atoms": 0.281, "formation_energy_eV_per_atom": -0.028, "structure_is_from": "Alexandria"}, {"formula": "AuSb2", "space_group": "Pa-3", "share_of_atoms": 0.094, "formation_energy_eV_per_atom": -0.059, "structure_is_from": "the Materials Project"}], "energy_above_that_mixture_meV_per_atom": 40}, "structure": {"cell": {"a": 4.148, "c": 16.694}, "sites": [["Ag", "1a", 0, 0, 0], ["Ag", "2g", 0, 0, 0.2434], ["Au", "1c", 0.5, 0.5, 0], ["Au", "1d", 0.5, 0.5, 0.5], ["Au", "2h", 0.5, 0.5, 0.2428], ["Au", "4i", 0, 0.5, 0.1213], ["Au", "4i", 0, 0.5, 0.3655], ["Sb", "1b", 0, 0, 0.5]], "relaxed_in": "r²SCAN", "before_relaxation": {"source": "a calculated one from the Alexandria database", "space_group": "P4/mmm", "cell": {"a": 4.266, "c": 16.233}, "sites": [["Ag", "1a", 0, 0, 0], ["Ag", "2g", 0, 0, 0.2442], ["Au", "1c", 0.5, 0.5, 0], ["Au", "1d", 0.5, 0.5, 0.5], ["Au", "2h", 0.5, 0.5, 0.2445], ["Au", "4i", 0, 0.5, 0.1222], ["Au", "4i", 0, 0.5, 0.3676], ["Sb", "1b", 0, 0, 0.5]]}}, "notes_on_the_results": {"notes": ["No lower state came from starting with parallel spins."]}, "run_times": {"relaxation_and_ground_state": ["The learned potential PET-MAD, first guess at the structure, which DFT may not use (16 atoms): 11 s on 4 vCPUs (AMD EPYC).", "r²SCAN single point, 4 runs (16 atoms): from 15 s (144 k-points, light settings) to 27 s (144 k-points, spin-polarised, light settings) on 4 vCPUs (Intel Xeon), summing to 83 s.", "r²SCAN single point (16 atoms, 768 k-points): 21 s on 16 vCPUs (Intel Xeon).", "r²SCAN relaxation (16 atoms, 243 k-points, 6 steps): 15 s on 16 vCPUs (Intel Xeon).", "r²SCAN single point with band energies (16 atoms, 196 k-points, bands at 102 k-points): 18 s on 16 vCPUs (Intel Xeon).", "r²SCAN single point with density of states (16 atoms, 98 k-points, 784-point k-mesh for the density of states): 59 s on 16 vCPUs (Intel Xeon).", "r²SCAN+SOC single point with density of states (16 atoms, 98 k-points, 784-point k-mesh for the density of states): 75 s on 16 vCPUs (Intel Xeon).", "Together these used 56 vCPU-minutes."]}}